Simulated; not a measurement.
{"formula": "La7Co2Ga2", "space_group": "Cmmm", "property": "Bader charges", "method": {"name": "r²SCAN, with Bader's analysis of the density", "program": "our DFT code", "known_error": "In our tests on over 100 crystals, our DFT code's and VASP's mean charges of an element differed by 0.01 e in the median, and by about 0.3 e at most, in perchlorates, where our DFT code's match a calculation with all the electrons."}, "notes": ["Sites are numbered by element in the order of the structure's list, and are given only where an element's atoms differ by 0.05 e or more.", "A Bader charge is not an oxidation state: in a salt it's usually smaller, and in an alloy it also counts how the atoms share the space.", "Our own script averages the atoms' charges, and gives any maximum of the density on a bond between two like atoms of a non-metal or metalloid to those atoms.", "Electrons between the atoms, as in an electride, count as an atom's unless the density has a maximum there.", "The remaining notes are on the crystal's structure and ground state.", "r²SCAN puts the magnetic metals Cr, Fe and Co too low in energy beside many of their compounds, so one that has been made can seem unstable, most of all where that element is among its competing phases."], "values": {"mean_charges_e": {"La": 0.89, "Co": -1.72, "Ga": -1.39}, "charges_of_unlike_sites_e": {"La1": 1.18, "La2": 0.85, "La3": 0.83}, "mean_basin_volumes_Å3": {"La": 28.4, "Co": 25.8, "Ga": 34.2}}, "structure": {"cell": {"a": 7.97, "b": 11.526, "c": 6.943}, "sites": [["La", "2a", 0, 0, 0], ["La", "4l", 0, 0.5, 0.2601], ["La", "8m", 0.25, 0.25, 0.2508], ["Co", "4i", 0, 0.2972, 0], ["Ga", "4h", 0.1547, 0, 0.5]], "relaxed_in": "r²SCAN", "starting_structure": "a calculated one from the Alexandria database"}, "ground_state": {"method": "r²SCAN", "program": "our DFT code", "energy_above_hull_meV_per_atom": 116, "magnetic_order": "none"}, "run_times": {"this_property": ["Our DFT code, r²SCAN single point with Bader charges (11 atoms, 300 k-points): 22 s on 16 vCPUs (Intel Xeon)."]}}